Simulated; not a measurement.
{"formula": "ScCuBi2", "space_group": "P4/nmm", "property": "orbital make-up of the electronic states", "method": {"name": "r²SCAN, with Löwdin's projections of the states", "program": "our DFT code", "known_error": "In our tests on 61 crystals, our DFT code and VASP agreed within 0.05 eV on a centre and 1 point on a share nine times in ten, but another choice of orbitals often changes a share by 10 to 60% of itself, and typically moves a centre by 0.1 eV, or by 0.3 for an early metal's d and 0.7 for a metal's p."}, "notes": ["Our DFT code projects the states on free atoms' orbitals, made orthogonal by Löwdin's method, and our own script averages over energy, so counts and shares are approximate.", "A shell's centre is the mean energy of the middle 80% of its filled states, over all its element's atoms, and its marks are the means around their 10% and 90% points. Its count includes its share of the bonds, so a formally empty shell has one too.", "Energies are from the Fermi level, and states are counted down to −12 eV, or −17 for Sc 3d, Bi 6s and Bi 6p. A shell may have gaps between its marks, so its centre is a mean and needn't be a level. Weight in a distant band can pull a mark far out, and the centre too.", "Densities of states are of both spins, and are converged to about 5%, except beside narrow peaks and in dips. Those at the Fermi level are averaged over about 0.1 eV, so beside a steep edge they take in its tail.", "The rest of the states lies in shells that aren't named, such as most elements' outer s, or in no orbital, as between the atoms. Most metals' empty p shells aren't projected on, so their neighbours' counts and shares take in part of that weight.", "The d shell of Sc is wide enough to take in part of the neighbours' states, so its weight in the filled states and at the Fermi level can be too high.", "These states are calculated without spin–orbit coupling, which would split Bi 6p."], "values": {"filled_shells": {"Sc 3d": {"electrons_per_atom": 1.9, "centre_eV": -2.02, "lower_mark_eV": -6.3, "upper_mark_eV": -0.4}, "Cu 3d": {"electrons_per_atom": 9.8, "centre_eV": -3.39, "lower_mark_eV": -4.2, "upper_mark_eV": -2.4}, "Bi 6s": {"electrons_per_atom": 1.8, "centre_eV": -11.36, "lower_mark_eV": -12.9, "upper_mark_eV": -6.0}, "Bi 6p": {"electrons_per_atom": 3.6, "centre_eV": -3.35, "lower_mark_eV": -6.3, "upper_mark_eV": -0.9}}, "states_at_the_fermi_level_per_eV_per_atom": 0.32, "mean_states_per_eV_per_atom_in_ranges_from_the_fermi_level": {"−1.5 to 0 eV": 0.44, "−0.3 to 0 eV": 0.31, "0 to 0.3 eV": 0.32, "0 to 1.5 eV": 0.93}, "shares_at_the_fermi_level_percent": {"Bi 6p": 47, "Sc 3d": 36, "Cu 3d": 4, "Bi 6s": 4, "the rest": 9}, "states_at_the_fermi_level_per_eV_per_atom_of_its_element": {"Sc 3d": 0.47, "Cu 3d": 0.058, "Bi 6s": 0.025, "Bi 6p": 0.3}}, "structure": {"origin_choice": 2, "cell": {"a": 4.423, "c": 9.38}, "sites": [["Sc", "2c", 0.25, 0.25, 0.2384], ["Cu", "2a", 0.75, 0.25, 0], ["Bi", "2b", 0.75, 0.25, 0.5], ["Bi", "2c", 0.25, 0.25, 0.8292]], "relaxed_in": "r²SCAN", "starting_structure": "a calculated one from the Alexandria database"}, "ground_state": {"method": "r²SCAN", "program": "our DFT code", "energy_above_hull_meV_per_atom": 162, "magnetic_order": "none"}, "notes_on_the_results": {"notes": ["Within 1.5 eV of the Fermi level the density of states, per eV and atom and averaged over about 0.1 eV, is highest (1.98) at +1.40 eV. Within 1.5 eV of the Fermi level it is lowest (0.28) at +0.50 eV."]}, "run_times": {"this_property": ["Our DFT code, r²SCAN single point with density of states (8 atoms, 256 k-points, 1,575-point k-mesh for the density of states): 12 s on 16 vCPUs (AMD EPYC)."]}}